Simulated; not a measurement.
{"formula": "MgHg2CdTe4", "space_group": "I-42m", "property": "Seebeck coefficient against doping and temperature", "of": {"carriers": "holes"}, "method": {"name": "Boltzmann equation at a constant relaxation time, on r²SCAN's bands with spin–orbit coupling and without rVV10", "program": "The DFT code and BoltzTraP2 26.3.1", "known_error": "In our tests on 18 doped crystals with gaps under 1 eV in r²SCAN, it missed 76 measured coefficients by 24 μV/K in the median, and nine in ten by under 100."}, "notes": ["BoltzTraP2 interpolated the bands from 126 k-points that symmetry leaves distinct, and misses further points near the edges by about 1 meV.", "The undoped values hang on the gap, and the coefficient above all on the assumption that electrons and holes have the same relaxation time. At 300 and 600 K they hold only for a perfect crystal, since a real one's defects can outnumber so few carriers. At 300 K the coefficient can be tens of μV/K off, since the sums count no state over 18 kT from the Fermi level.", "Each mass is that of one parabolic band with as many holes and the same conductivity or Seebeck coefficient. Those are of the holes alone, and count the undoped crystal's own among them.", "The values without an axis are for grains of all orientations side by side.", "While one sign of carrier conducts, the coefficient depends on how the relaxation time changes with energy, and not on its length. The second set of values has scattering in proportion to the density of states, which in doped crystals missed measurements by more, nearly always falling short, and sometimes had the wrong sign.", "The highest power factor is sought among the dopings of 10¹⁷ to 10²¹ per cm³ that give the coefficient the carriers' own sign, and leave the Fermi level within 0.5 eV of the gap.", "Doping only moves the Fermi level in the static crystal's bands, which is crude at 10²¹ per cm³. Phonon drag and polarons are left out, and whether the crystal can be so doped or so heated isn't calculated.", "The remaining notes are on the crystal's structure and ground state.", "The ground state's two gaps alone don't show whether spin–orbit coupling has inverted the bands.", "Without spin–orbit coupling, a narrow gap in r²SCAN+rVV10 of a compound of Sb, Te, Hg or Tl can be too wide as well as too narrow.", "With spin–orbit coupling a gap in r²SCAN+rVV10 is usually too narrow, unless the bands are inverted, so it needn't be nearer the real one than the gap without."], "caution": "Some of these results are doubtful; see the notes after them.", "values": {"net_doping_per_cm3": [1e+18, 1e+19, 1e+20, 1e+21], "seebeck_coefficient_microvolt_per_K": {"300 K": [469, 276, 110, 32], "600 K": [532, 369, 185, 65], "900 K": [-13, 401, 238, 93]}, "seebeck_coefficient_with_scattering_by_density_of_states_microvolt_per_K": {"300 K": [391, 210, 71, 9], "600 K": [-89, 294, 130, 21], "900 K": [-312, -82, 165, 36]}, "seebeck_coefficient_by_axis_microvolt_per_K": {"a": {"300 K": [469, 276, 110, 32], "600 K": [532, 370, 185, 65], "900 K": [-18, 400, 238, 94]}, "c": {"300 K": [469, 276, 109, 32], "600 K": [533, 368, 184, 65], "900 K": [-2, 401, 237, 93]}}, "conductivity_over_relaxation_time_1e18_per_ohm_m_s": {"300 K": [0.049, 0.48, 4.7, 37], "600 K": [0.047, 0.46, 4.4, 36], "900 K": [0.15, 0.44, 4.2, 35]}, "conductivity_over_relaxation_time_by_axis_1e18_per_ohm_m_s": {"a": {"300 K": [0.049, 0.49, 4.7, 37], "600 K": [0.048, 0.46, 4.5, 37], "900 K": [0.15, 0.45, 4.2, 36]}, "c": {"300 K": [0.047, 0.47, 4.5, 35], "600 K": [0.046, 0.44, 4.3, 35], "900 K": [0.14, 0.43, 4.0, 33]}}, "undoped_seebeck_coefficient_microvolt_per_K": {"300 K": -663, "600 K": -319, "900 K": -209}, "undoped_seebeck_coefficient_with_scattering_by_density_of_states_microvolt_per_K": {"300 K": -836, "600 K": -408, "900 K": -267}, "undoped_seebeck_coefficient_by_axis_microvolt_per_K": {"a": {"300 K": -668, "600 K": -322, "900 K": -212}, "c": {"300 K": -650, "600 K": -311, "900 K": -204}}, "undoped_conductivity_over_relaxation_time_1e18_per_ohm_m_s": {"300 K": 5.8e-05, "600 K": 0.023, "900 K": 0.2}, "undoped_conductivity_over_relaxation_time_by_axis_1e18_per_ohm_m_s": {"a": {"300 K": 6e-05, "600 K": 0.023, "900 K": 0.21}, "c": {"300 K": 5.4e-05, "600 K": 0.021, "900 K": 0.19}}, "undoped_carriers_of_each_sign_per_cm3": {"300 K": 130000000000000.0, "600 K": 6.2e+16, "900 K": 6.6e+17}, "fermi_level_below_the_valence_band_top_eV": {"300 K": [-0.07, 0.0, 0.09, 0.36], "600 K": [-0.2, -0.08, 0.06, 0.35], "900 K": [-0.34, -0.18, 0.02, 0.33]}, "conductivity_mass_in_electron_masses": {"300 K": [0.58, 0.58, 0.6, 0.77], "600 K": [0.61, 0.62, 0.64, 0.78], "900 K": [0.66, 0.66, 0.68, 0.81]}, "seebeck_mass_in_electron_masses": {"300 K": [0.83, 0.84, 0.87, 1.1], "600 K": [0.88, 0.88, 0.91, 1.1], "900 K": [0.93, 0.93, 0.95, 1.1]}, "highest_power_factor_over_relaxation_time_1e10_W_per_m_K2_s": {"300 K": 5.7, "600 K": 16, "900 K": 31}, "doping_at_that_power_factor_per_cm3": {"300 K": 7e+19, "600 K": 2e+20, "900 K": 6e+20}, "seebeck_coefficient_at_that_power_factor_microvolt_per_K": {"300 K": 129, "600 K": 126, "900 K": 119}, "gap_of_these_bands_eV": 0.51}, "structure": {"cell": {"a": 6.513, "c": 12.954}, "sites": [["Mg", "2a", 0, 0, 0], ["Hg", "4d", 0, 0.5, 0.25], ["Cd", "2b", 0, 0, 0.5], ["Te", "8i", 0.2475, 0.2475, 0.1231]], "relaxed_in": "r²SCAN+rVV10", "starting_structure": "a calculated one from the Alexandria database"}, "ground_state": {"method": "r²SCAN+rVV10", "program": "dft", "energy_above_hull_meV_per_atom": 11, "magnetic_order": "none"}, "notes_on_the_results": {"notes": ["The undoped crystal's own electrons and holes change the coefficient by 10 μV/K or more up to 10¹⁸ per cm³ at 600 K and up to 10¹⁹ at 900 K, and the second set's often at heavier doping and lower temperature too. Those values, of which some even have their sign reversed, hang on the gap, and on giving electrons and holes the same relaxation time. r²SCAN usually makes a gap too narrow. HSE06 gives these bands a gap of 0.85 eV.", "The bands have a gap of 0.51 eV, against a gap of 0.75 eV without spin–orbit coupling.", "Within 0.3 eV of their top, the valence bands have maxima at Γ (one valley) and at Γ (one valley, 0.02 eV lower)."]}, "run_times": {"this_property": ["r²SCAN single point, 2 runs (8 atoms): 9 s (32 k-points) and 15 s (147 k-points) on 4 vCPUs (AMD EPYC).", "r²SCAN single point with band energies, 2 runs (8 atoms, 75 k-points): 11 s (bands at 3 k-points) and 27 s (bands at 61 k-points) on 4 vCPUs (AMD EPYC).", "r²SCAN+SOC single point with band energies, 4 runs (8 atoms, 75 k-points): from 19 s (bands at 17 k-points) to 44 s (bands at 70 k-points) on 16 vCPUs, summing to 2.2 min.", "BoltzTraP2, band interpolation and Boltzmann transport (8 atoms, 8 bands, 126 irreducible k-points): 8 s on 4 vCPUs (AMD EPYC).", "BoltzTraP2, band interpolation and search for valleys (8 atoms, 8 bands, 126 irreducible k-points): 6 s on 4 vCPUs (AMD EPYC).", "Together these used 41 vCPU-minutes."]}}